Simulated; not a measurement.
{"material": "amorphous Si₈₁La₁₉ oxide", "family": "silicate glasses and oxynitrides", "design": {"base": "Si", "second": "La", "second_percent": 19, "third": null, "third_percent": 0, "fourth": null, "fourth_percent": 0, "nitrogen": 0}, "nominal_atomic_percent": {"La": 6.54, "O": 65.58, "Si": 27.88}, "method": "One cell of this glass, which learned potentials quenched from the melt and DFT then relaxed. One cell's values scatter about the glass's. Springs kept the hot anions from pairing. So fast a quench leaves more disorder than a real glass has, and the composition may really crystallise or unmix. VASP then calculated the cells in r²SCAN+rVV10 at one k-point, without spin. A learned potential proposes how the ions follow a strain or a field, and directions in which it slides are pinned. That can leave one cell's modulus a fifth too high. The moduli are Voigt's averages, an upper bound. Neighbours are counted within 1.32 times the cation's usual distance to its three nearest anions, and their means are over the cations. The mean bond length averages each kind of bond's median. The formation energy is from the elements' crystals and molecules, with no correction. The electrons' responses are plain r²SCAN's. The spectrum is of independent electrons on a finer mesh, with the empty bands raised by HSE06's shift. Tauc's line is fitted where α is 30,000 to 200,000 per cm, and no gap is given where it ends well below the cells' lowest transitions. The index is at 633 nm, from ε∞ in a finite field, with that spectrum's dispersion.", "check_against_measurements": {"summary": "Against measurements on dense films and bulk glasses of oxides and oxynitrides, this method's mean error, and its root-mean-square error in a change, were: density 1% low and 5% (45 cases); Young's modulus 18% low and 21% (29 cases); index 1% high and 3% (34 cases); dielectric constant κ 3% low and 37% (76 cases); Tauc gap 13% low and 23% (31 cases, and 1 with no value). Over amorphous materials of all sorts, they were 1% high and 2% for 50 bond lengths, and 1% high and 13% for 53 coordination numbers. No formation energy or thermal conductivity was compared.", "properties": {"density": {"bar": "met", "least_change_taken_as_resolved": "12%"}, "Young's modulus": {"bar": "missed, with an error in a change of 21% (23% among films), against a bar of 11% and 64% for predicting no change", "least_change_taken_as_resolved": "26%"}, "refractive index": {"bar": "missed, with an error in a change of 4.1% among films, against a bar of 3.5% and 19% for predicting no change", "least_change_taken_as_resolved": "7%"}, "dielectric constant κ": {"bar": "missed, with an error in a change of 37% (45% among films), against a bar of 15% and 90% for predicting no change", "least_change_taken_as_resolved": "57%"}, "Tauc gap": {"bar": "missed, with an error in a change of 23%, against a bar of 9% and 39% for predicting no change", "least_change_taken_as_resolved": "26%"}, "mean bond length": {"bar": "missed, with an error in a change of 2.7% among films, against a bar of 2% and 22% for predicting no change", "least_change_taken_as_resolved": "4%"}, "mean coordination number": {"bar": "missed, with an error in a change of 13% (15% among films), against a bar of 10% and 69% for predicting no change", "least_change_taken_as_resolved": "17%"}}}, "atoms_in_the_cell": {"La": 6, "O": 65, "Si": 28}, "density_g_per_cm3": 3.136, "youngs_modulus_gpa": 71.994, "mean_coordination": 4.529, "mean_bond_length_angstrom": 1.868, "formation_energy_ev_per_atom": -3.108, "static_dielectric_constant": 6.622, "refractive_index": 1.598, "tauc_gap_ev": 6.477, "bulk_modulus_gpa": 47.357, "shear_modulus_gpa": 28.876, "electronic_dielectric_constant": 2.523, "hse06_gap_between_levels_at_gamma_ev": 5.533, "failures": [], "structure_from_the_learned_potential": {"cubic_cell_side_angstrom": 11.218, "positions_angstrom": {"La": [[4.428, 3.915, 0.353], [5.874, 7.115, 1.965], [1.676, 9.764, 5.769], [4.796, 10.797, 2.145], [5.165, 6.898, 5.809], [9.769, 8.322, 5.068]], "O": [[4.147, 10.829, 6.056], [1.633, 0.943, 9.618], [6.023, 3.473, 8.457], [6.644, 4.815, 6.31], [4.058, 1.935, 2.051], [6.437, 3.192, 0.779], [1.636, 5.0, 6.274], [10.819, 4.496, 3.306], [8.915, 6.806, 6.596], [10.835, 10.824, 4.95], [4.074, 2.228, 7.09], [0.742, 7.408, 5.184], [10.642, 0.495, 8.262], [6.647, 0.855, 6.775], [0.323, 3.637, 0.903], [6.871, 9.554, 2.021], [6.201, 5.503, 4.032], [4.252, 8.715, 0.899], [9.503, 7.713, 2.96], [7.316, 1.175, 10.518], [4.951, 1.3, 9.333], [5.538, 6.083, 10.912], [8.748, 10.315, 7.015], [0.918, 2.813, 7.766], [6.397, 2.76, 4.766], [4.895, 8.247, 9.504], [8.523, 1.169, 5.21], [9.424, 8.094, 0.283], [3.03, 7.381, 6.488], [5.02, 8.865, 4.346], [0.393, 10.115, 10.786], [9.014, 2.7, 0.676], [5.308, 10.58, 10.896], [2.603, 3.758, 3.359], [6.12, 0.114, 4.407], [5.91, 6.189, 8.256], [11.052, 1.096, 0.714], [3.011, 6.14, 4.363], [0.246, 10.323, 2.18], [8.248, 4.94, 8.423], [10.357, 5.918, 1.129], [8.874, 10.672, 3.394], [6.74, 10.533, 8.812], [6.405, 9.488, 6.391], [2.411, 11.15, 0.88], [1.605, 1.385, 2.933], [7.294, 0.905, 1.84], [9.408, 9.522, 9.318], [3.6, 1.716, 4.638], [7.798, 6.376, 1.446], [8.552, 4.098, 4.444], [1.932, 0.653, 6.511], [2.673, 10.27, 3.361], [10.123, 1.96, 3.558], [11.119, 9.275, 7.217], [10.714, 5.064, 7.674], [10.797, 3.389, 5.649], [7.408, 7.759, 9.828], [3.627, 3.561, 9.458], [9.128, 10.571, 0.814], [4.118, 5.517, 2.06], [9.789, 6.937, 9.14], [2.937, 9.855, 9.946], [10.721, 2.565, 9.848], [1.54, 5.714, 2.087]], "Si": [[6.749, 4.787, 7.929], [0.398, 1.684, 8.813], [9.418, 5.988, 7.887], [3.381, 1.136, 6.129], [1.965, 6.475, 5.641], [0.138, 4.937, 1.857], [5.379, 10.12, 5.267], [4.577, 2.682, 8.555], [8.034, 10.642, 2.011], [6.111, 0.347, 9.872], [2.83, 5.304, 2.968], [6.937, 1.321, 5.229], [9.249, 7.034, 1.524], [0.425, 4.058, 6.851], [1.679, 11.072, 2.396], [1.835, 10.862, 10.572], [10.557, 2.544, 0.229], [9.731, 0.541, 4.288], [4.298, 9.255, 10.614], [7.528, 2.067, 0.662], [10.717, 10.738, 0.784], [2.985, 2.207, 3.222], [10.093, 10.203, 8.008], [7.201, 10.624, 7.3], [9.008, 8.082, 9.955], [10.042, 3.452, 4.232], [6.988, 4.307, 4.769], [5.968, 7.028, 9.71]]}}, "structure_relaxed_by_dft": {"cubic_cell_side_angstrom": 11.21, "positions_angstrom": {"La": [[4.428, 3.92, 0.317], [5.845, 7.124, 1.979], [1.695, 9.762, 5.773], [4.785, 10.813, 2.141], [5.144, 6.875, 5.829], [9.766, 8.333, 5.072]], "O": [[4.163, 10.805, 6.049], [1.64, 0.95, 9.615], [6.026, 3.476, 8.465], [6.65, 4.799, 6.31], [4.033, 1.944, 2.029], [6.427, 3.19, 0.804], [1.622, 4.984, 6.232], [10.809, 4.491, 3.312], [8.925, 6.814, 6.599], [10.841, 10.818, 4.939], [4.113, 2.234, 7.048], [0.737, 7.405, 5.176], [10.636, 0.502, 8.262], [6.648, 0.85, 6.768], [0.322, 3.631, 0.913], [6.852, 9.543, 2.027], [6.181, 5.524, 4.049], [4.235, 8.719, 0.9], [9.47, 7.713, 2.966], [7.314, 1.178, 10.521], [4.959, 1.288, 9.302], [5.529, 6.096, 10.904], [8.759, 10.307, 7.002], [0.924, 2.814, 7.756], [6.376, 2.756, 4.748], [4.898, 8.257, 9.489], [8.518, 1.175, 5.201], [9.42, 8.1, 0.293], [3.021, 7.359, 6.495], [5.039, 8.827, 4.341], [0.386, 10.107, 10.766], [9.007, 2.704, 0.692], [5.303, 10.579, 10.889], [2.59, 3.754, 3.387], [6.125, 0.099, 4.396], [5.918, 6.189, 8.247], [11.038, 1.089, 0.714], [3.003, 6.147, 4.35], [0.238, 10.303, 2.172], [8.258, 4.94, 8.42], [10.328, 5.911, 1.135], [8.865, 10.657, 3.399], [6.757, 10.518, 8.81], [6.417, 9.468, 6.388], [2.405, 11.132, 0.883], [1.59, 1.378, 2.93], [7.288, 0.908, 1.856], [9.404, 9.527, 9.315], [3.608, 1.679, 4.61], [7.771, 6.385, 1.439], [8.528, 4.093, 4.42], [1.957, 0.652, 6.526], [2.673, 10.262, 3.368], [10.112, 1.957, 3.544], [11.131, 9.272, 7.222], [10.723, 5.071, 7.674], [10.752, 3.38, 5.658], [7.409, 7.765, 9.81], [3.611, 3.541, 9.424], [9.107, 10.562, 0.811], [4.104, 5.49, 2.053], [9.798, 6.941, 9.145], [2.933, 9.852, 9.925], [10.714, 2.568, 9.844], [1.525, 5.718, 2.099]], "Si": [[6.758, 4.783, 7.927], [0.405, 1.69, 8.806], [9.428, 5.993, 7.892], [3.403, 1.128, 6.114], [1.956, 6.465, 5.63], [0.127, 4.936, 1.859], [5.392, 10.092, 5.257], [4.582, 2.672, 8.531], [8.021, 10.63, 2.016], [6.119, 0.344, 9.863], [2.819, 5.293, 2.968], [6.93, 1.32, 5.22], [9.225, 7.033, 1.528], [0.418, 4.051, 6.841], [1.667, 11.052, 2.398], [1.832, 10.853, 10.563], [10.547, 2.541, 0.234], [9.727, 0.54, 4.283], [4.291, 9.257, 10.603], [7.521, 2.069, 0.677], [10.697, 10.72, 0.777], [2.971, 2.204, 3.215], [10.097, 10.199, 8.005], [7.21, 10.611, 7.294], [9.009, 8.087, 9.954], [10.021, 3.446, 4.228], [6.968, 4.304, 4.761], [5.968, 7.037, 9.697]]}}, "run_times": ["melt and quench on the learned potential PET-MAD-S 1.6 (with VASP's single points, to correct its pressure), 6 runs (96 to 104 atoms): 3,174 to 5,737 s each on 4 vCPUs (AMD EPYC, Intel Xeon).", "r²SCAN+rVV10 relaxation in VASP, 6 runs (96 to 104 atoms): 253 to 920 s each on 16 vCPUs (AMD EPYC).", "r²SCAN response to a field in VASP, 4 runs (96 to 104 atoms): 1,295 to 2,227 s each on 16 vCPUs (AMD EPYC).", "r²SCAN response to a field in VASP (again, by damped steps, as the Born charges had missed their sum rule), 2 runs (99 atoms): 2,414 to 3,061 s each on 16 vCPUs (AMD EPYC).", "r²SCAN+rVV10 force constants in VASP, 4 runs (96 to 104 atoms): 592 to 886 s each on 16 vCPUs (AMD EPYC).", "r²SCAN+rVV10 elastic constants in VASP, 6 runs (96 to 104 atoms): 725 to 1,534 s each on 16 vCPUs (AMD EPYC, Intel Xeon).", "HSE06 levels in VASP, 4 runs (96 to 104 atoms): 158 to 246 s each on 16 vCPUs (AMD EPYC, Intel Xeon).", "r²SCAN optical spectrum in VASP, 4 runs (96 to 104 atoms): 501 to 967 s each on 16 vCPUs (AMD EPYC)."]}